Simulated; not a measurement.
{"formula": "NiZrSe2", "space_group": "P2/m", "property": "optical response and colour of a metal", "method": {"name": "r²SCAN", "program": "dft", "known_error": "In our tests on 21 metals, its reflectance near 633 nm missed the measured one by 4 percentage points in the median, but by 19 to 28 in copper, TiN and AuAl₂, and in an earlier test by 38 in VN."}, "notes": ["The spectrum is that of independent particles, without local fields or spin–orbit coupling. The free electrons' damping isn't calculated, but taken as 0.1 eV. The transitions between bands are smeared by 0.1 eV, and their lifetimes, which would smooth peaks and dips, are left out.", "A reflectance is a flat surface's at normal incidence, and the colour is that of its mirror reflection in daylight. They and ε are means over polarisations. The film is free-standing and has that mean ε, and the sunlight is AM1.5G. The sphere is far smaller than the wavelength, and a value for a range is a mean over photon energy. The dip is the lowest clear local minimum from 390 to 750 nm, and its place is only rough."], "values": {"unscreened_plasma_energy_of_free_electrons_eV": null, "polarisation_of_plasmon_and_onset": "none, as they are those of the mean ε", "lowest_plasmon_eV": null, "interband_onset_eV": null, "reflectance_percent": {"450 nm": 44, "550 nm": 41, "633 nm": 43, "650 nm": 43}, "permittivity_at_633_nm": {"ε1": 6.0, "ε2": 14}, "dip_in_reflectance": {"wavelength_nm": 490, "reflectance_percent": 39}, "interband_ε2": {"0.5 eV": 23, "0.75 eV": 25, "1 eV": 24, "1.25 eV": 23, "1.5 eV": 17, "2 eV": 14, "3 eV": 15, "5 eV": 5.4}, "colour_CIELAB": {"L*": 70, "a*": 4, "b*": -2, "C*": 4}, "sunlight_absorbed_by_an_opaque_piece_percent": 54, "daylight_through_a_10_nm_film_percent": 34, "width_of_hyperbolic_range_eV": 0.0, "absorption_of_a_small_sphere_in_water_um2_per_um3": {"400 to 700 nm": 14, "700 to 1350 nm": 5.7}, "mean_interband_ε2_from_800_to_2500_nm": 23}, "structure": {"cell": {"a": 6.097, "b": 3.864, "c": 6.59, "beta": 91.28}, "sites": [["Ni", "2m", 0.3299, 0, 0.3442], ["Zr", "1a", 0, 0, 0], ["Zr", "1f", 0, 0.5, 0.5], ["Se", "2m", 0.2668, 0, 0.6855], ["Se", "2n", 0.2641, 0.5, 0.1629]], "relaxed_in": "r²SCAN", "starting_structure": "a calculated one from the Alexandria database"}, "ground_state": {"method": "r²SCAN", "program": "dft", "energy_above_hull_meV_per_atom": 97, "magnetic_order": "none"}, "notes_on_the_results": {"notes": ["In this method it is a semimetal, whose few free carriers depend on how the Fermi level is smeared. Their plasma energy comes out about 1.3 eV (1.5 at 42° from c, 1.3 along b and 1.2 at 43° from a), which is too rough to count as a value, and the plasmon gets none either.", "Up to 8 eV, the mean ε₂ of the transitions between bands has local peaks of 25 at 0.8 eV, 16 at 2.9 eV and 8.6 at 6.6 eV. It is already over 1 at 0.3 eV, the lowest energy that is looked at, so no onset is given.", "At 633 nm, depending on the polarisation, the reflectance runs from 40 to 47%, a contrast of 7 points.", "Between 0.5 and 5 eV, a small sphere of it in water absorbs with its most prominent peak at 4.36 eV, where its cross-section for each volume is 52 μm² per μm³ and ε is −0.35 + 5.2i for the polarisation that absorbs most. The sphere's plasmon needs ε₁ near −3.5 and a small ε₂.", "From 3.60 eV to 4.41 eV, ε₁ is negative for one polarisation and positive for another, and that is the widest of several such stretches. But to count as hyperbolic it has to be larger in size than ε₂ in both, and no such range is 0.05 eV wide. Within that stretch it comes nearest at 4.08 eV, where ε is −1.4 + 7.3i along b and 2.6 + 6.8i at 43° from a."]}, "run_times": {"this_property": ["r²SCAN single point with independent-particle optics (8 atoms, 400 k-points, 200-point k-mesh for the optics, 129 bands, k·p interpolation between the k-points): 1.9 min on 4 vCPUs (Intel Xeon)."]}}